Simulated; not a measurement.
{"formula": "GaMoO4", "space_group": "I4_1md", "property": "refractive index and optical absorption", "method": {"name": "r²SCAN+U by independent particles, moved to HSE06's gap, without excitons, local fields, phonons or spin–orbit coupling", "program": "dft", "known_error": "We have no test on magnets, and in our tests on 54 other crystals with direct gaps over 1.2 eV, it missed the refractive index measured below the gap by 3% on average."}, "notes": ["Those differ slightly, which adds to the error of any difference between the runs, and can by itself fail a check.", "In a magnet one shift for all transitions is crude, and those within an ion's own shell, which colour many such crystals, are missing.", "The onsets share the error of HSE06's gap. In our one test on a magnet of a 4d or 5d metal HSE06's gap was about 2 eV wider than the measured one, and in 44 magnetic insulators of 3d metals it missed by 0.7 eV on average.", "Coordinates of k are in the reciprocal axes of the conventional cell.", "The remaining notes are on the crystal's structure and ground state.", "The gap in r²SCAN+U may be too narrow, but a U on Mo or W can also open a gap in a crystal that is really a metal.", "r²SCAN+U can choose the wrong magnetic order, or give one to a crystal that really has none.", "A U can give moments to a compound with one d electron that really has none, as it does the metal SrVO₃, and VO₂, whose ions really pair."], "caution": "Some of these results are doubtful; see the notes after them.", "values": {"refractive_index_at_long_wavelengths": 2.42, "electronic_permittivity": 5.86, "refractive_index_at_589_nm": 2.6, "refractive_index_at_589_nm_by_polarisation": {"across c": 2.63, "along c": 2.55}, "birefringence_at_long_wavelengths": 0.041, "birefringence_at_589_nm": 0.083, "abbe_number": null, "onset_of_direct_absorption_at_1_per_μm_eV": 2.48, "onset_above_band_gap_eV": 0.15, "onset_of_direct_absorption_at_10_per_μm_eV": 3.5, "direct_absorption_at_589_nm_per_μm": 0, "efficiency_of_an_ideal_solar_cell_0.5_μm_thick_by_direct_absorption_percent": 11.8}, "structure": {"cell": {"a": 6.411, "c": 6.196}, "sites": [["Ga", "4a", 0, 0, 0], ["Mo", "4a", 0, 0, 0.4819], ["O", "8b", 0, 0.1938, 0.2479], ["O", "8b", 0, 0.206, 0.7631]], "relaxed_in": "r²SCAN+U (U = 2.7 eV on Mo)", "starting_structure": "a calculated one from the Alexandria database"}, "ground_state": {"method": "r²SCAN+U", "program": "dft", "energy_above_hull_meV_per_atom": 20, "magnetic_order": "antiferromagnetic"}, "notes_on_the_results": {"notes": ["Every transition is moved up by 0.23 eV, which makes the least direct gap 2.46 eV, as in HSE06. The band gap in HSE06 is 2.33 eV, and without phonons nothing is absorbed between the two.", "The transition across r²SCAN+U's least direct gap, at the zone-boundary point k = (0.5, 0.5, 0), is weak: its Kane energy 2|p|²/m is 0.20 eV, as a mean over polarisations (0.30 across c and 0.00 along c). The first transition at that point whose mean Kane energy is 1 eV or more lies 1.50 eV higher.", "The polarisations' onsets lie close together: their spread, from where one reaches 1 per μm to where all do, is 0.05 eV.", "Up to 9 eV, the mean ε₂, smoothed, has peaks of 0.74 at 2.8 eV, 9.3 at 4.0 eV, 7.1 at 4.7 eV and 5.8 at 8.0 eV.", "The mean index rises by 0.2521 from 656 to 486 nm, for an Abbe number of 6.4, which doesn't count, since the crystal absorbs at or near those wavelengths.", "Sunlight (AM1.5G) offers 8.5 mA/cm² above the band gap of 2.33 eV, of which a film 500 nm thick on a mirror, with no reflection at its front, absorbs 6.3 by direct transitions. With only the radiative loss of a perfect absorber with that gap, a film's efficiency would be 11.8%.", "HSE06 can hold up moments and open a false gap in a compound of a 4d or 5d metal that is really a metal, as many ruthenates and molybdates are."]}, "run_times": {"this_property": ["HSE06 single point with band energies (12 atoms, 4×4×4 k-mesh, bands at 1 k-point, spin-polarised): 36 s on 16 vCPUs (Intel Xeon).", "PBEsol+U single point, 2 runs (12 atoms, 3×3×3 k-mesh, spin-polarised): 5 to 6 s each on 4 vCPUs.", "PBEsol+U search for the lowest filling of the orbitals (12 atoms, 3×3×3 k-mesh, spin-polarised, light settings): 9 s on 4 vCPUs (AMD EPYC 9R45).", "HSE06 single point with band energies (12 atoms, 4×4×4 k-mesh, bands at 2 k-points, spin-polarised): 71 s on 16 vCPUs (Intel Xeon 6975P-C).", "r²SCAN+U single point with independent-particle optics (12 atoms, 7×7×7 k-mesh, 41 empty bands, spin-polarised): 12 min on 4 vCPUs (AMD EPYC).", "r²SCAN+U single point with independent-particle optics (12 atoms, 7×7×7 k-mesh, 1 k-point for the optics, 27 empty bands, spin-polarised): 26 s on 16 vCPUs (AMD EPYC).", "Together these used 83 vCPU-minutes."]}}